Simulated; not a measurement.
{"formula": "Ge5TeSe4", "space_group": "C2/m", "property": "electronic permittivity and Born charges", "method": {"name": "HSE06 perturbation theory, with the ions held, on the structure from r²SCAN", "program": "dft", "known_error": "In our tests of HSE06 on 19 crystals without moments, the electronic permittivity was typically 2% from the measured one, and at worst 35% too low."}, "notes": ["The values leave out spin–orbit coupling."], "caution": "Some of these results are doubtful; see the notes after them.", "structure": {"cell": {"a": 13.344, "b": 4.028, "c": 9.889, "beta": 119.41}, "sites": [["Ge", "2a", 0, 0, 0], ["Ge", "4i", 0.2057, 0, 0.8047], ["Ge", "4i", 0.4012, 0, 0.6166], ["Te", "2c", 0, 0, 0.5], ["Se", "4i", 0.2017, 0, 0.2914], ["Se", "4i", 0.406, 0, 0.1058]], "relaxed_in": "r²SCAN", "starting_structure": "a calculated one from the Alexandria database"}, "values": {"electronic_permittivity": null, "refractive_index": null, "principal_refractive_indices": null, "birefringence": null, "reflectance_below_the_gap": null, "electronic_polarisability_Å3_per_formula_unit": null, "electronic_permittivity_tensor": null, "born_charges_e": null}, "ground_state": {"method": "r²SCAN", "program": "dft", "energy_above_hull_meV_per_atom": 104, "magnetic_order": "none"}, "notes_on_the_results": {"notes": ["The numbers that follow are only as calculated, and are too unsure to count as results. The response to a field didn't converge with the k-points of our usual mesh, and no finer one was run.", "Electronic permittivity ε∞, with the ions held: 30.43 along b, and from 26.67 to 33.99 in the plane of a and c, with a mean of 30.36. Well below the gap and above the vibrations, the mean gives a refractive index of 5.510, and the birefringence is 0.666.", "Born charges in e, as means over directions: Ge1 +6.89, Ge2 +7.44, Ge3 +7.29, Te −7.12, Se1 −7.37 (principal values −8.42, −7.42 and −6.28), Se2 −7.23.", "Where the gap without exact exchange is narrow or closed, as it is here, HSE06's electronic permittivity can be far off.", "The structure's stability wasn't tested in HSE06. In r²SCAN a vibration at Γ is imaginary, at 115i cm⁻¹.", "The remaining notes are on the crystal's structure and ground state.", "In r²SCAN, a gap as narrow as this crystal's is often half the real one, or less."]}, "run_times": {"this_property": ["HSE06 single point (10 atoms, 36 k-points): 20 s on 16 vCPUs (AMD EPYC).", "HSE06 DFPT permittivity and Born charges with their ground state (10 atoms, 36 k-points): 16 min on 16 vCPUs (AMD EPYC).", "Together these used 4.5 vCPU-hours."]}}